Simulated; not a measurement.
{"formula": "Ba4SrTa3O12", "space_group": "Im-3m", "property": "Bader charges", "method": {"name": "r²SCAN, with Bader's analysis of the density", "program": "our DFT code", "known_error": "In our tests on over 100 crystals, our DFT code's and VASP's mean charges of an element differed by 0.01 e in the median, and by about 0.3 e at most, in perchlorates, where our DFT code's match a calculation with all the electrons."}, "notes": ["A Bader charge is not an oxidation state: in a salt it's usually smaller, and in an alloy it also counts how the atoms share the space.", "Our own script averages the atoms' charges, and gives any maximum of the density on a bond between two like atoms of a non-metal or metalloid to those atoms.", "Electrons between the atoms, as in an electride, count as an atom's unless the density has a maximum there.", "The values leave out spin–orbit coupling."], "caution": "The crystal's structure or ground state is in some doubt; see the notes after the results.", "values": {"mean_charges_e": {"Ba": 1.59, "Sr": 1.54, "Ta": 2.85, "O": -1.37}, "mean_basin_volumes_Å3": {"Ba": 22.9, "Sr": 13.8, "Ta": 9.6, "O": 13.7}}, "structure": {"cell": {"a": 8.422}, "sites": [["Ba", "8c", 0.25, 0.25, 0.25], ["Sr", "2a", 0, 0, 0], ["Ta", "6b", 0, 0.5, 0.5], ["O", "12d", 0.25, 0, 0.5], ["O", "12e", 0.2738, 0, 0]], "relaxed_in": "r²SCAN", "starting_structure": "a calculated one from the Alexandria database"}, "ground_state": {"method": "r²SCAN", "program": "our DFT code", "energy_above_hull_meV_per_atom": 78, "magnetic_order": "none"}, "notes_on_the_results": {"notes": ["The remaining notes are on the crystal's structure and ground state.", "The ground state's Fermi level lies about 0.3 eV above a gap of about 3.5 eV, with 1 electron between them for every 20 atoms. A functional without exact exchange, or a high symmetry, can spread out a carrier that the real crystal traps."]}, "run_times": {"this_property": ["Our DFT code, r²SCAN single point with Bader charges (20 atoms, 7×7×7 k-mesh, spin-polarised): 47 s on 16 vCPUs (Intel Xeon)."]}}